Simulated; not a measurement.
{"formula": "MgZn2Te3", "space_group": "Cc", "property": "relaxed structure and formation energy", "method": {"name": "r²SCAN+rVV10", "program": "dft", "known_error": "On compounds with a large volume per atom in our tests, it missed measured formation enthalpies by 0.06 eV per atom and volumes by 1.7% on average. Its competing phases and elements may have used one too. Put on one zero, their energies agreed within 0.13 meV per atom in nine of ten, but about one magnetic run in fifty ended in another state."}, "notes": ["A learned potential took the relaxation's first steps, and DFT finished it. No distortion of lower symmetry was looked for, except any that an order of spins or orbitals brings, so the crystal may be unstable against one.", "The values with spin–orbit coupling rest on a further run, with no atom moved. All the others leave it out.", "The hull is built from a list of measured and predicted phases of these elements, in the same method. Most of those were relaxed by a learned potential and then loosely by DFT, which in a few left the potential's cell as it was.", "A label such as Zn1 counts that element's sites, in the structure's order.", "The formation energy is relative to hcp Mg, hcp Zn and trigonal Te.", "Our list of phases has no other structure of this formula, so none was compared.", "The gap in r²SCAN+rVV10 is typically 20 to 30% too narrow, by our tests.", "With spin–orbit coupling a gap in r²SCAN+rVV10 is usually too narrow, so it needn't be nearer the real one than the gap without."], "values": {"formation_energy_eV_per_atom": -0.684, "energy_above_hull_meV_per_atom": 15, "cohesive_energy_eV_per_atom": 2.8, "band_gap_eV": 2.17, "gap_is_direct": true, "least_direct_gap_eV": 2.17, "density_g_per_cm3": 4.99, "volume_Å3_per_atom": 29.82, "magnetic_order": "none", "formation_energy_with_spin_orbit_eV_per_atom": -0.675, "band_gap_with_spin_orbit_eV": 1.92, "least_direct_gap_with_spin_orbit_eV": 1.92, "dimensions_of_bonding": 3, "is_polar": true, "nearest_neighbours_Å": {"Zn–Te": 2.63, "Mg–Te": 2.76}, "neighbours": {"Mg": "4 Te (1 at 2.76, 1 at 2.77 and 2 at 2.78 Å) [MgTe₄ tetrahedron]", "Zn1": "4 Te (2 at 2.64 and 2 at 2.65 Å) [ZnTe₄ tetrahedron]", "Zn2": "4 Te (1 at 2.63, 1 at 2.64 and 2 at 2.65 Å) [ZnTe₄ tetrahedron]", "Te1": "2 Zn at 2.63 and 2.64 Å and 2 Mg at 2.76 and 2.77 Å", "Te2": "3 Zn (1 at 2.64 and 2 at 2.65 Å) and 1 Mg at 2.78 Å", "Te3": "3 Zn (1 at 2.64 and 2 at 2.65 Å) and 1 Mg at 2.78 Å"}, "lowest_mixture_of_other_formulas": [{"formula": "ZnTe", "space_group": "F-43m", "share_of_atoms": 0.667, "formation_energy_eV_per_atom": -0.534, "structure_is_from": "the Materials Project"}, {"formula": "MgTe", "space_group": "P6_3mc", "share_of_atoms": 0.333, "formation_energy_eV_per_atom": -1.029, "structure_is_from": "the Materials Project"}], "energy_above_that_mixture_meV_per_atom": 15}, "structure": {"cell": {"a": 7.594, "b": 13.187, "c": 7.57, "beta": 109.24}, "sites": [["Mg", "4a", 0, 0.0854, 0], ["Zn", "4a", 0.0005, 0.2537, 0.4993], ["Zn", "4a", 0.0011, 0.417, -0.0005], ["Te", "4a", 0.3681, 0.4094, 0.1139], ["Te", "4a", 0.3702, 0.2424, 0.6284], ["Te", "4a", 0.3875, 0.082, 0.1295]], "relaxed_in": "r²SCAN+rVV10", "before_relaxation": {"source": "a calculated one from the Alexandria database", "space_group": "Cc", "cell": {"a": 7.7, "b": 13.375, "c": 7.684, "beta": 109.31}, "sites": [["Mg", "4a", 0, 0.0857, 0], ["Zn", "4a", 0.0005, 0.2529, 0.5004], ["Zn", "4a", 0.001, 0.4174, 0.0007], ["Te", "4a", 0.3687, 0.4105, 0.115], ["Te", "4a", 0.3708, 0.2427, 0.6291], ["Te", "4a", 0.3868, 0.0824, 0.13]]}}, "notes_on_the_results": {"notes": ["Through its 4 Te, Mg shares corners with 2 Mg (Mg–Te–Mg 105°) and 10 Zn. Through its 4 Te, each Zn shares corners with 5 Mg and 7 Zn (Zn–Te–Zn 111 to 114°).", "The relaxed crystal is itself among the listed phases, one from Alexandria.", "No moments survive from a start with parallel spins.", "The band gap is direct, at Γ."]}, "run_times": {"relaxation_and_ground_state": ["The learned potential PET-MAD, first guess at the structure, which DFT may not use (12 atoms): 9 s on 4 vCPUs (Intel Xeon).", "r²SCAN+rVV10 single point, 3 runs (12 atoms): from 9 s (3×3×3 k-mesh) to 32 s (3×3×3 k-mesh, spin-polarised) on 4 vCPUs (Intel Xeon), summing to 71 s.", "r²SCAN+rVV10 relaxation (12 atoms, 3×3×3 k-mesh, 4 steps): 18 s on 4 vCPUs (Intel Xeon 6975P-C).", "r²SCAN+rVV10 single point with band energies, 2 runs (12 atoms, 3×3×3 k-mesh): 9 s (bands at 5 k-points) and 77 s (bands at 68 k-points) on 4 vCPUs (AMD EPYC).", "r²SCAN+rVV10+SOC single point with band energies, 2 runs (12 atoms, 3×3×3 k-mesh): 17 s (with a search for the band edges over many further k-points) and 19 s (bands at 10 k-points) on 16 vCPUs.", "Together these used 22 vCPU-minutes."]}}